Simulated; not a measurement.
{"material": "amorphous Ge₂Sm₂O₇ on GaN", "family": "amorphous insulators on GaN and silicon carbide", "design": {"channel": "GaN", "host": "Sm", "guest": "Ge", "share": 0.5, "nitrogen": 0}, "what": "one cell of amorphous Ge₂Sm₂O₇", "formula": "Sm18Ge18O63", "method": "Quenched from the melt with the learned potential PET-MAD, which also gave the vibrations, and relaxed with its cell in r²SCAN (our DFT code). The gap with vibrations is from one snapshot, so its difference from the gap at rest is noisy. A gap is at Γ. It passes over one filled level for every 20 anions, and up to as many empty ones that are spread over fewer than ten atoms. The optical permittivity is from r²SCAN in VASP.", "check_against_measurements": {"summary": "Barriers for holes were compared with 18 photoemission values from three groups, mostly of simple oxides on GaN. A change of insulator within one group's values was 0.63 eV off, against 1.03 eV for predicting no change, but among the metal oxides alone it was hardly better than predicting no change. Barriers for electrons failed the same check (1.6 eV off, no better than no change), and oxynitrides, the interface's own dipole and the other properties are unchecked.", "properties": {"barrier for holes": {"bar": "missed, with an error in a change of 0.63 eV, where 0.5 was allowed and predicting no change gives 1.03", "least_change_taken_as_resolved": "0.65 eV"}}, "failed": {"barrier for electrons": "an error in a change of 1.63 eV, against a bar of 0.50 and 1.60 for predicting no change"}}, "known_limit": "Against 12 measured cases on GaN and SiC, ten of this method's conduction edges were within about 0.8 eV, as often high as low. MgO's was about 3 eV too low, and that of an oxide of Al and Ti 1.5 eV too high. So a change in the barrier for electrons between insulators was no better than predicting none. Where our DFT code holds a lanthanide's 4f shell in the core, it uses pslibrary's PAW files with an added f projector. That projector was set by agreement with VASP, so a repeat in VASP isn't wholly independent.", "caveats": ["The learned potential treated Sm as Y. DFT has Sm with its 4f shell in the core, so the edges leave out any 4f levels.", "By our own rule, a cell is partly crystallised if its cations' strongest Bragg peak is over half a perfect crystal's. Glassy ones have 0.15 to 0.4 of it, and some lie between.", "The hybrid's gaps of these glasses can miss those of real films by about 2 eV either way. Silica's is 9.9 eV against a measured 8.9 (Afanas'ev and Stesmans, 2000), and MgO's barriers on GaN are 2.3 eV for holes and 0.1 for electrons, against a measured 1.2 and 2.8 (Supardan and colleagues, 2019)."], "quench_ps": 13.8, "partly_crystallised": false, "density_g_cm3": 5.546, "optical_permittivity_zz": 3.24, "gap_ev": {"r2scan": 3.869, "hse06": 4.979, "dielectric_dependent_pbe0": 6.302, "dielectric_dependent_pbe0_with_vibrations": 5.831}, "cations": {"Ge": {"anions_around": 4.222, "median_bond_angstrom": 1.772}, "Sm": {"anions_around": 6.778, "median_bond_angstrom": 2.398}}, "largest_force_left_ev_angstrom": 0.04, "structure_from_learned_potential": {"lattice_angstrom": [[11.349, 0.0, 0.0], [0.0, 11.349, 0.0], [0.0, 0.0, 11.349]], "sites_fractional": [["O", 0.9621, 0.167, 0.2977], ["Sm", 0.4467, 0.7596, 0.5309], ["O", 0.7506, 0.6292, 0.2701], ["O", 0.6954, 0.5091, 0.7372], ["Sm", 0.5672, 0.2654, 0.3158], ["Sm", 0.0837, 0.2266, 0.7262], ["O", 0.5902, 0.9335, 0.4732], ["Sm", 0.578, 0.0548, 0.6278], ["O", 0.7725, 0.1012, 0.9683], ["O", 0.4182, 0.1368, 0.7386], ["Ge", 0.0742, 0.9318, 0.6789], ["O", 0.9768, 0.4755, 0.9902], ["O", 0.2001, 0.5936, 0.3709], ["O", 0.2287, 0.3122, 0.3616], ["O", 0.7688, 0.592, 0.9996], ["Ge", 0.8976, 0.2805, 0.3898], ["Ge", 0.8693, 0.2223, 0.9244], ["Ge", 0.6756, 0.9674, 0.3468], ["O", 0.7434, 0.2573, 0.4081], ["Ge", 0.2853, 0.6811, 0.8414], ["O", 0.9247, 0.2606, 0.0746], ["O", 0.1428, 0.8001, 0.7245], ["Sm", 0.1645, 0.8135, 0.1017], ["Ge", 0.2865, 0.0945, 0.1219], ["O", 0.2304, 0.6274, 0.1259], ["O", 0.4275, 0.4099, 0.2562], ["O", 0.3692, 0.6715, 0.7151], ["O", 0.4609, 0.8883, 0.6976], ["O", 0.8963, 0.3046, 0.7818], ["Sm", 0.3274, 0.9788, 0.8262], ["Sm", 0.3826, 0.2758, 0.901], ["O", 0.3523, 0.5646, 0.9229], ["Ge", 0.1532, 0.7356, 0.4218], ["O", 0.76, 0.0899, 0.6151], ["O", 0.9952, 0.0019, 0.1274], ["O", 0.5106, 0.9467, 0.9219], ["O", 0.6871, 0.9106, 0.7385], ["O", 0.8222, 0.95, 0.3904], ["O", 0.9912, 0.6075, 0.223], ["Sm", 0.8592, 0.4738, 0.1408], ["Sm", 0.1618, 0.457, 0.9752], ["Ge", 0.1361, 0.5602, 0.236], ["Ge", 0.7002, 0.5823, 0.5974], ["O", 0.409, 0.376, 0.729], ["O", 0.3145, 0.1059, 0.9701], ["O", 0.7592, 0.3426, 0.947], ["Sm", 0.6235, 0.0225, 0.0613], ["O", 0.1852, 0.0693, 0.4093], ["Ge", 0.2923, 0.3308, 0.2196], ["Sm", 0.9035, 0.9534, 0.9422], ["O", 0.1517, 0.4167, 0.1837], ["O", 0.9544, 0.2656, 0.5332], ["O", 0.1141, 0.8212, 0.2938], ["O", 0.0179, 0.7115, 0.4881], ["O", 0.5858, 0.7103, 0.8675], ["O", 0.6487, 0.865, 0.2307], ["O", 0.6274, 0.087, 0.2578], ["Sm", 0.8872, 0.5996, 0.4084], ["Ge", 0.6224, 0.7121, 0.2609], ["O", 0.5326, 0.4353, 0.9628], ["O", 0.1897, 0.3166, 0.8499], ["O", 0.781, 0.4747, 0.5227], ["Ge", 0.261, 0.1917, 0.4493], ["O", 0.2693, 0.7985, 0.4945], ["O", 0.9415, 0.9033, 0.7575], ["O", 0.5053, 0.6963, 0.3523], ["O", 0.4215, 0.1911, 0.4734], ["Ge", 0.4144, 0.2562, 0.6301], ["Sm", 0.8191, 0.9002, 0.5912], ["O", 0.2831, 0.9488, 0.1525], ["O", 0.3212, 0.3662, 0.0618], ["O", 0.1648, 0.044, 0.7282], ["O", 0.0274, 0.8009, 0.9595], ["O", 0.5697, 0.6803, 0.1104], ["Sm", 0.4236, 0.5377, 0.1057], ["O", 0.5479, 0.6036, 0.5914], ["Ge", 0.0088, 0.155, 0.147], ["O", 0.9149, 0.659, 0.7669], ["Sm", 0.8558, 0.4984, 0.8457], ["O", 0.0078, 0.9558, 0.5453], ["O", 0.7346, 0.8543, 0.0006], ["O", 0.917, 0.415, 0.3205], ["O", 0.375, 0.1857, 0.2129], ["O", 0.1598, 0.1865, 0.1416], ["Sm", 0.5003, 0.5361, 0.7762], ["Ge", 0.5667, 0.8558, 0.8107], ["Sm", 0.7686, 0.2824, 0.6118], ["Ge", 0.6275, 0.3313, 0.028], ["O", 0.2833, 0.8105, 0.9261], ["Ge", 0.0351, 0.7303, 0.82], ["O", 0.249, 0.2474, 0.5979], ["O", 0.6694, 0.3644, 0.1725], ["O", 0.5484, 0.2005, 0.0122], ["O", 0.1422, 0.6148, 0.8485], ["O", 0.9871, 0.125, 0.884], ["Ge", 0.6778, 0.7117, 0.9983], ["O", 0.5758, 0.2555, 0.6143], ["Sm", 0.0243, 0.9822, 0.3579], ["O", 0.7668, 0.7113, 0.5442]]}, "structure_after_r2scan": {"lattice_angstrom": [[11.603, -0.051, -0.14], [-0.051, 11.602, -0.046], [-0.14, -0.046, 11.172]], "sites_fractional": [["O", 0.9761, 0.1757, 0.31], ["Sm", 0.4538, 0.748, 0.518], ["O", 0.7608, 0.6384, 0.2699], ["O", 0.6957, 0.5005, 0.7289], ["Sm", 0.563, 0.265, 0.3384], ["Sm", 0.0748, 0.229, 0.7221], ["O", 0.5881, 0.9107, 0.4667], ["Sm", 0.566, 0.051, 0.6099], ["O", 0.7711, 0.1077, 0.9685], ["O", 0.4283, 0.1368, 0.7336], ["Ge", 0.0696, 0.9463, 0.6777], ["O", 0.9797, 0.4698, 0.9872], ["O", 0.1307, 0.5924, 0.4033], ["O", 0.2171, 0.2808, 0.3606], ["O", 0.7826, 0.6038, 0.9854], ["Ge", 0.9083, 0.2903, 0.3932], ["Ge", 0.8656, 0.2266, 0.9311], ["Ge", 0.6691, 0.9589, 0.3446], ["O", 0.7581, 0.2637, 0.4006], ["Ge", 0.2971, 0.6764, 0.8471], ["O", 0.9243, 0.2621, 0.0839], ["O", 0.15, 0.8209, 0.7181], ["Sm", 0.1768, 0.7993, 0.1013], ["Ge", 0.2823, 0.0941, 0.1189], ["O", 0.2417, 0.6193, 0.1613], ["O", 0.414, 0.4011, 0.288], ["O", 0.3722, 0.6661, 0.7159], ["O", 0.4653, 0.8813, 0.6885], ["O", 0.8852, 0.3037, 0.7875], ["Sm", 0.3256, 0.9693, 0.8176], ["Sm", 0.3811, 0.2756, 0.9022], ["O", 0.3557, 0.5642, 0.9352], ["Ge", 0.142, 0.747, 0.4268], ["O", 0.7457, 0.0943, 0.6032], ["O", 0.987, 0.0126, 0.1384], ["O", 0.5112, 0.9417, 0.9183], ["O", 0.6871, 0.9216, 0.7399], ["O", 0.8132, 0.945, 0.3861], ["O", 0.9946, 0.608, 0.2073], ["Sm", 0.8569, 0.4734, 0.1373], ["Sm", 0.1668, 0.4608, 0.9811], ["Ge", 0.1293, 0.5542, 0.2485], ["Ge", 0.6978, 0.5767, 0.5891], ["O", 0.4145, 0.3682, 0.7215], ["O", 0.3182, 0.1007, 0.9675], ["O", 0.7608, 0.3491, 0.9645], ["Sm", 0.6228, 0.026, 0.0608], ["O", 0.1838, 0.0418, 0.4231], ["Ge", 0.2891, 0.3234, 0.2294], ["Sm", 0.9064, 0.9576, 0.948], ["O", 0.153, 0.4139, 0.1993], ["O", 0.956, 0.2819, 0.5434], ["O", 0.1157, 0.8175, 0.2898], ["O", 0.0059, 0.7788, 0.4871], ["O", 0.5971, 0.7146, 0.8525], ["O", 0.6411, 0.8602, 0.2251], ["O", 0.6196, 0.0824, 0.2705], ["Sm", 0.9001, 0.6102, 0.4134], ["Ge", 0.6306, 0.7085, 0.2489], ["O", 0.5304, 0.4302, 0.9613], ["O", 0.1905, 0.3234, 0.8486], ["O", 0.7863, 0.4802, 0.5153], ["Ge", 0.256, 0.1666, 0.4512], ["O", 0.2742, 0.7794, 0.4858], ["O", 0.9484, 0.894, 0.7583], ["O", 0.5078, 0.6696, 0.3221], ["O", 0.4105, 0.1563, 0.4736], ["Ge", 0.412, 0.2499, 0.6216], ["Sm", 0.8167, 0.9002, 0.592], ["O", 0.2738, 0.9532, 0.1542], ["O", 0.3238, 0.3679, 0.0751], ["O", 0.1604, 0.0514, 0.7397], ["O", 0.0363, 0.8051, 0.9551], ["O", 0.5852, 0.6739, 0.0956], ["Sm", 0.4367, 0.5307, 0.1346], ["O", 0.5483, 0.59, 0.5786], ["Ge", 0.0121, 0.1616, 0.1557], ["O", 0.9414, 0.6569, 0.7439], ["Sm", 0.8673, 0.5054, 0.8329], ["O", 0.9906, 0.0079, 0.5628], ["O", 0.7375, 0.8565, 0.998], ["O", 0.929, 0.4226, 0.3249], ["O", 0.3706, 0.1836, 0.212], ["O", 0.1585, 0.1866, 0.129], ["Sm", 0.5032, 0.53, 0.7766], ["Ge", 0.5707, 0.8589, 0.8053], ["Sm", 0.7628, 0.2862, 0.61], ["Ge", 0.6255, 0.3342, 0.0323], ["O", 0.2984, 0.8055, 0.9287], ["Ge", 0.0467, 0.7421, 0.81], ["O", 0.252, 0.2384, 0.5958], ["O", 0.6452, 0.3826, 0.1803], ["O", 0.5521, 0.2034, 0.0155], ["O", 0.1506, 0.6284, 0.8504], ["O", 0.9807, 0.1315, 0.8873], ["Ge", 0.6873, 0.7151, 0.9868], ["O", 0.5636, 0.2667, 0.5689], ["Sm", 0.0126, 0.9726, 0.3599], ["O", 0.7608, 0.7082, 0.5472]]}, "run_times": ["r²SCAN and HSE06 on the channel's crystal in our DFT code (4 atoms): 11 s on 16 vCPUs (Intel Xeon).", "melt, quench and vibrations of the glass with PET-MAD, 6 runs (99 atoms): 1,603 to 1,769 s each on 4 vCPUs (AMD EPYC).", "r²SCAN relaxation of the glass in our DFT code, 6 runs (99 atoms): 178 to 341 s each on 16 vCPUs (AMD EPYC, Intel Xeon).", "levels of the glass in our DFT code, once with HSE06 and twice with dielectric-dependent PBE0, 6 runs (99 atoms): 287 to 642 s each on 16 vCPUs (AMD EPYC, Intel Xeon).", "melt and quench of the insulator on the channel with PET-MAD, 10 runs (287 atoms): 807 to 1,542 s each on 16 vCPUs (AMD EPYC, Intel Xeon).", "r²SCAN relaxation of the stack in our DFT code, 10 runs (377 atoms): 390 to 853 s each on 16 vCPUs (AMD EPYC, Intel Xeon)."]}